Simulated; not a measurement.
{"subject": "Diffusion of one S adatom on Cu(100)", "series": ["Adatoms on Cu(100), in which the adatom changes", "S adatoms on metals' fcc (100) faces, in which the substrate's metal changes"], "substrate": "The cell has Cu₈₀ and one adatom, in 10.07 × 10.07 Å at 90°, and is 22.6 Å high. It was cut from the fcc crystal (a = 3.561 Å in r²SCAN+rVV10), with close-packed rows along x, and its lowest 32 atoms are held. The clean slab was relaxed in each semilocal method, also from one random shake, which found nothing lower by over 0.02 eV. No other reconstruction was tried, whatever the real face does.", "method": {"r²SCAN+rVV10": "Plane-wave PAW in the DFT code, with a cutoff of 450 eV (the middle of a smooth one), 3 × 3 k-points centred on Γ, Gaussian smearing of 0.15 eV extrapolated to zero, and a dipole correction. Sites and saddles were run without spin, unless a test of each found a lower magnetic state. Each site and saddle is converged to 0.03 eV/Å on DFT's own forces, and each saddle's DFT curvature along its path is negative or nearly zero, unless a doubt says otherwise. Forces had an SCF tolerance of 1e-6 eV an atom, which is looser than the default. Each energy had the default, and the program's search for lower electronic states.", "PBEsol": "Converged in the same way at its own lattice constant (+0.1%), with a cutoff of 420 eV. Its points began at r²SCAN+rVV10's, and it had no search of its own for other sites or paths.", "RPBE": "Converged in the same way at its own lattice constant (+3.2%), with a cutoff of 420 eV. Its points began at r²SCAN+rVV10's, and it had no search of its own for other sites or paths.", "search": "The learned potential PET-MAD-S v1.6.0 and then PET-OMAD-S v1.0.0, corrected to this case's 7 r²SCAN+rVV10 points, proposed the structures. From 5 unlike places it found 1 site and traced 1 path between sites. Exchange with the surface's atoms isn't covered. Every energy here is DFT's, but which sites a saddle joins, and the stability of each point in other directions, rest on that corrected potential.", "left_out": "The energies have no zero-point or thermal part, and no spin–orbit coupling. The cell is neutral, and the surface has no defects but those named."}, "known_errors": ["Against 87 measured barriers on flat faces, mostly of metals, r²SCAN+rVV10's median error is 26% (0.08 eV), more often too high than too low, which misses our mark of 20%. Between cases that share an adatom or a substrate and differ by over 0.1 eV, it has the right order in 169 of 186 pairs, with a mean error of 47% of the mean difference. The measurements have errors too, and those of different laboratories sometimes differ severalfold. On the 67 that all three have, the median errors are 25% in r²SCAN+rVV10, 26% in PBEsol and 19% in RPBE.", "Against 26 measured adsorption energies of metal atoms, nearly all on metals, r²SCAN+rVV10's median error is 26% (0.53 eV; always guessing the measured median gives 15%), and it binds too strongly in 21. That misses our mark of 10%.", "A harder search from other starts, begun on another potential, was made for 24 random cases of this sort. It changed none of 31 barriers by over 0.03 eV, and 2 more had a value in only one of the searches. Rearranged structures are only met by chance, and it met one over 0.1 eV below the usual search's lowest in 1 of those cases. In one its lowest site was 1.6 eV (20%) higher.", "In 15 random cases on flat metals, two more layers with a finer k-mesh and more vacuum changed barriers by a mean of 0.01 eV (2% of their mean size) and at most 0.03 eV, and adsorption energies by a mean of 0.04 eV (1% or less of their mean size) and at most 0.14 eV. In 1 case the larger cell gave no barrier. In one more the two cells' lowest sites were unlike structures, 2.8 eV apart.", "In 11 random cases on flat metals, a wider cell changed barriers by a mean of 0.01 eV (3% of their mean size) and at most 0.07 eV, and adsorption energies by a mean of 0.04 eV (1% of their mean size) and at most 0.11 eV. In one more the two cells' lowest sites were unlike structures, 1.1 eV apart."], "meanings": "An adsorption energy is from the clean slab and the free atom, and is negative where the atom binds. A barrier for hopping is the highest saddle on the lowest route that was found from the adatom's lowest site to a copy of it, less that site's energy. A structure counts as rearranged, and not as a site, if an atom of the slab has left its place, or if the adatom lies over 2 Å below where it would touch the slab from above (by covalent radii).", "energies_eV": {"barrier for hopping, in the easiest direction": {"r²SCAN+rVV10": 0.961, "PBEsol": 0.988, "RPBE": 0.83}, "adsorption energy": {"r²SCAN+rVV10": -5.282, "PBEsol": -5.456, "RPBE": -4.467}}, "agreement_between_methods": ["The barrier for hopping spans 0.158 eV among these 3 methods, or 17% of their mean size.", "The adsorption energy spans 0.989 eV among these 3 methods, or 20% of their mean size.", "They agree on the sign of each energy that more than one of them gives."], "rates_per_second": {"about": "At 25, 100, 250 and 400 °C, for crossing one copy of that saddle from the site that its barrier counts from, by transition-state theory with no tunnelling or recrossing. Every method takes r²SCAN+rVV10's prefactors, which treat the adatom alone, on a held slab, as a quantum harmonic oscillator. The prefactors haven't been checked against measurements, and an error of 0.1 eV in a barrier changes a rate 49-fold at 25 °C and 5.6-fold at 400 °C.", "hopping, in the easiest direction": {"prefactor": "5.1e12, 5.0e12, 5.0e12, 5.0e12 (from vibrations of 6.7, 6.7 and 8.2 THz at the site, and 7.4 and 9.8 THz across the saddle)", "r²SCAN+rVV10": "2.9e-4, 5.3e-1, 2.8e3, 3.2e5", "PBEsol": "1.0e-4, 2.3e-1, 1.5e3, 2.0e5", "RPBE": "4.7e-2, 3.1e1, 5.1e4, 3.1e6", "fastest_over_slowest": "4.7e2, 1.4e2, 33, 15"}}, "routes_in_r²SCAN+rVV10": {"barrier for hopping, in the easiest direction": "Routes of this height span the whole plane. On the corrected potential one of them has 1 move, of 2.5 Å, and advances by (-2.5, 0.0) Å."}, "sites_and_saddles_in_r²SCAN+rVV10": {"lowest site": {"place": "a fourfold hollow", "nearest_neighbours_A": "4 Cu at 2.26", "height_over_the_clean_slab's_outermost_atom_A": 1.41, "most_displaced_atom_of_the_slab": "Cu, by 0.10 Å", "adatom's_Bader_charge_e": -0.71, "adatom's_Hirshfeld_moment_muB": 0.0, "change_in_the_work_function_eV": 0.19, "atoms_around_the_adatom_A": "S 0.00 0.00 0.00; Cu -1.29 -1.29 -1.33; Cu 1.29 1.29 -1.33; Cu -1.30 1.29 -1.33; Cu 1.29 -1.30 -1.33; Cu 0.00 0.00 -3.16; Cu 0.00 2.50 -3.14; Cu 2.50 0.00 -3.14; Cu 0.00 -2.50 -3.14; Cu -2.50 0.00 -3.14"}, "saddle of the hop": {"energy_over_the_lowest_site_eV": 0.961, "place": "a bridge", "nearest_neighbours_A": "2 Cu at 2.14", "height_over_the_clean_slab's_outermost_atom_A": 1.7, "most_displaced_atom_of_the_slab": "Cu, by 0.13 Å", "adatom's_Bader_charge_e": -0.65, "adatom's_Hirshfeld_moment_muB": 0.0, "change_in_the_work_function_eV": 0.35, "adatom's_rough_share_of_the_motion_along_the_path": 0.92, "atoms_around_the_adatom_A": "S 0.00 0.00 0.00; Cu 0.00 -1.37 -1.64; Cu 0.00 1.37 -1.64; Cu 2.52 1.26 -1.67; Cu -2.52 -1.26 -1.67; Cu -2.52 1.26 -1.67; Cu 2.52 -1.26 -1.67; Cu -1.25 0.00 -3.42; Cu 1.25 0.00 -3.42; Cu 0.00 -3.81 -1.73; Cu 0.00 3.81 -1.73"}}, "clean_surface": {"work_function_eV": {"r²SCAN+rVV10": 4.6, "PBEsol": 4.63, "RPBE": 4.31}, "top_layer's_d_band_centre_from_the_Fermi_level_eV": {"r²SCAN+rVV10": {"Cu": -2.51}}}, "free_atom": {"moment_muB": {"r²SCAN+rVV10": 2.0, "PBEsol": 2.0, "RPBE": 2.0}}, "run_times": ["r²SCAN+rVV10 relaxation of a bulk metal in the DFT code (1 atoms): 8 s on 8 vCPUs (AMD EPYC).", "r²SCAN+rVV10 relaxation of a clean slab (80 atoms): 375 s on 16 vCPUs (AMD EPYC).", "search for sites and paths on the learned potential PET-MAD-S v1.6.0 (81 atoms): 81 s on 8 vCPUs (AMD EPYC).", "r²SCAN+rVV10 single points that steer the search in the DFT code (81 atoms): 154 s on 16 vCPUs (Intel Xeon).", "search for sites and paths on the learned potential PET-OMAD-S v1.0.0, corrected to the DFT points so far, 2 runs (81 atoms): 120 to 144 s each on 8 vCPUs (AMD EPYC).", "r²SCAN+rVV10 points that settle a minimum, and its search for lower states, in the DFT code (81 atoms): 480 s on 16 vCPUs (AMD EPYC).", "r²SCAN+rVV10 points that settle a saddle, and its search for lower states, in the DFT code (81 atoms): 555 s on 16 vCPUs (Intel Xeon).", "r²SCAN+rVV10 single point of a clean slab, with the search for lower states, in the DFT code (80 atoms): 395 s on 16 vCPUs (AMD EPYC).", "r²SCAN+rVV10 states of a free atom in the DFT code (1 atoms): 236 s on 8 vCPUs (AMD EPYC).", "r²SCAN+rVV10 single points for the adatom's vibrations in the DFT code, 2 runs (81 atoms): 324 to 351 s each on 16 vCPUs (AMD EPYC 9755).", "PBEsol relaxation of a bulk metal in the DFT code (1 atoms): 7 s on 8 vCPUs (AMD EPYC).", "PBEsol relaxation of a clean slab, 2 runs (80 atoms): 21 to 191 s each on 16 vCPUs (AMD EPYC).", "PBEsol single point of a clean slab, with the search for lower states, in the DFT code (80 atoms): 195 s on 16 vCPUs (AMD EPYC).", "PBEsol states of a free atom in the DFT code (1 atoms): 37 s on 8 vCPUs (AMD EPYC).", "PBEsol points that settle a minimum, and its search for lower states, in the DFT code (81 atoms): 567 s on 16 vCPUs (Intel Xeon).", "PBEsol points that settle a saddle, and its search for lower states, in the DFT code (81 atoms): 538 s on 16 vCPUs (Intel Xeon).", "RPBE relaxation of a bulk metal in the DFT code (1 atoms): 6 s on 8 vCPUs (AMD EPYC).", "RPBE relaxation of a clean slab, 2 runs (80 atoms): 19 to 221 s each on 16 vCPUs (AMD EPYC).", "RPBE single point of a clean slab, with the search for lower states, in the DFT code (80 atoms): 235 s on 16 vCPUs (AMD EPYC).", "RPBE states of a free atom in the DFT code (1 atoms): 31 s on 8 vCPUs (AMD EPYC).", "RPBE points that settle a minimum, and its search for lower states, in the DFT code (81 atoms): 371 s on 16 vCPUs (Intel Xeon).", "RPBE points that settle a saddle, and its search for lower states, in the DFT code (81 atoms): 308 s on 16 vCPUs (AMD EPYC)."]}